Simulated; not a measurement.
{"reaction": "[Cu(C₆H₅O₇)(H₂O)₃]⁻ + e⁻ ⇌ [Cu(C₆H₅O₇)(H₂O)]²⁻ + 2 H₂O", "what": "Reduction of Cu(II) with 1 × citrate, at a net charge of −1, to Cu(I), with no proton", "ligand": {"name": "citrate", "as_a_neutral_molecule": "C₆H₈O₇", "SMILES_without_its_movable_protons,_and_with_its_donors_numbered": "[O-:1]C(CC([O-:4])=[O:5])(CC([O-:6])=[O:7])C([O-:2])=[O:3]"}, "about": "An equilibrium in water at 25 °C and infinite dilution, of the sort that decides what wet etches, cleans and polishes dissolve and keep in solution. A complex here has one central atom, and is given in its lowest form found, with whatever number of bound waters that has. Ions and ligands are crossed to fill series, so many of these species would really precipitate, polymerise or react further, or form too slowly to be seen, and none of that is considered.", "series": ["Reduction of M(II) with 1 × citrate, at a net charge of −1, to M(I), with no proton", "Reduction of Cu(II) with 1 × L, at a net charge of −1, to Cu(I), with no proton", "Reduction of Cu(II) with n × citrate, at a net charge of +2 − 3n, to Cu(I), with no proton", "Reduction of Cu(II) with 1 × citrate, at a net charge of q, to Cu(I), with no proton"], "method": {"solvent": "There are two models of the water, both inside a continuum. The fuller one gives each solute 12 explicit outer waters, beyond any that are bound to its centre. The other has no outer waters. The continuum has no hydrogen bonds, and hydrates small or highly charged ions too weakly, so without outer waters a reaction that neutralises charge is often too favourable by many powers of ten.", "structures": "The learned potential OrbMol-v2, with a cheap continuum and corrections from DFT, searched the number of bound waters, the donors, the protons' places, the shape and the conformation. The lowest forms were then relaxed in B3LYP-D4 by PySCF, in C-PCM water with SMD's radii, with def2-SVP on H to F, def2-TZVP on heavier atoms (less the main groups' f functions), and diffuse functions on N, chalcogens and halogens. They were ranked by their free energy in ωB97M-V, the main method, less 8 kJ/mol for each bound water, which is our estimate of its gain from outer waters. The lowest was given outer waters, as were any close second and any likely form with one or two more bound waters, which may last only among outer ones. The lowest of those was then taken, by that method and the potential's vibrations, or by DFT's own where those were in doubt. It's used in every method. The model with no outer waters uses the form from which that cluster was begun, which needn't be its own lowest. Except under its clusters, a species is described below as it is with no outer waters.", "outer_waters": "The learned potential searched about 250 arrangements of the outer waters on that form, and B3LYP-D4 relaxed the whole of the likeliest cluster in which the solute keeps its protons and ligands. Its vibrations are from one-sided differences of DFT's forces, less the potential's estimate of their anharmonic error. A solute X has the chemical potential of X(H₂O)₁₂, less that of (H₂O)₁₂ at a twelfth of the liquid's concentration. One minimum so stands for the liquid's many arrangements. Bound waters may come off as it relaxes, which leaves more than 12 outer ones, and those further ones are subtracted at water's own chemical potential. The solute's conformation isn't searched again among the waters, so it may keep an inner hydrogen bond that they would really open. A free ligand, or an ion with only water's ligands, usually has the mean of two or three independent searches. Any CCSD(T) value with outer waters is ωB97M-V's, plus what CCSD(T) changes in the reaction without them, in which each proton is for this counted as H₃O⁺ less H₂O. There is none if a species has another form among the waters.", "free_energies": "All methods share the terms for nuclear motion: a rigid rotor with B3LYP-D4's unscaled harmonic vibrations, from differences of its forces, with Grimme's free-rotor entropy for modes under about 100 cm⁻¹. Small imaginary wavenumbers, which waters' nearly free turns often give, count as real. The terms include the spin's multiplicity and the symmetry number, which for a complex and its clusters is that of its donors on the nearest ideal polyhedron, halved if it's chiral and its ligand isn't. A linear complex has the whole molecule's, if that is larger. Other forms, conformers and orbital degeneracy aren't counted. Solutes are at 1 mol/L, and water is the pure liquid.", "stand_ins": "So it searched again, with a closed-shell element standing in for the centre, for the forms and outer waters of [Cu(C₆H₅O₇)(H₂O)₃]⁻. DFT relaxed both results with the real element, and the second was taken if it was clearly lower or a new form.", "energies": "Final energies are single points by PySCF, in the def2-TZVPD basis with density fitting, in SMD's continuum of water at 25 °C, with SMD18's radii for Br and I and at least 2 Å for each metal. Elements past Kr have def2's scalar-relativistic core potentials, and there is no other relativity, no spin–orbit coupling and no counterpoise correction. The second continuum is C-PCM, with 1.2 times the van der Waals radii (1.32 Å for H, and at least 2.4 Å for metals) and no surface tensions. The values in a vacuum are on the same structures. There most ions with two or more negative charges don't bind their last electrons, which only the basis holds in. Open shells are unrestricted. Several fillings of the centre's open shell were tried where its levels lie close.", "water": "With outer waters, a water molecule's chemical potential is the step from (H₂O)₁₂ to (H₂O)₁₃, by the means of about 16 searches of each. Without them, it's that of one molecule in the continuum, at 55.34 mol/L.", "protons": "With outer waters, the proton's chemical potential is calculated, as the step from (H₂O)₁₂ to H⁺(H₂O)₁₂. Without them it isn't calculated: its hydration free energy is −1112.5 kJ/mol, which Tissandier and colleagues derived from measurements (as given by Kelly, Cramer and Truhlar, J. Phys. Chem. B 111, 408).", "electrons": "The electron is at the standard hydrogen electrode, with H₂ gas at 1 bar calculated in the same method.", "properties": "Charges, spins and Wiberg's bond orders are of ωB97M-V's orbitals in SMD, in intrinsic atomic orbitals that are built on the free atoms' Hartree–Fock orbitals. The frontier levels are that calculation's too, where the lowest empty one is often a diffuse state, and the dipole is about the centre of mass.", "tests": "Of 464 species that were searched again with twice the starts, 13 came out over 14 kJ/mol lower with outer waters, which is 2.5 powers of ten in a constant, and 13 as much higher. The largest fall was 25 kJ/mol. Of 925 searches of outer waters on ions that had several, 1 ended over 25 kJ/mol above their middle one, or the lower of two. Such a stray is left out, but wouldn't be noticed in a complex with a ligand, which nearly always has only one. In 189 reactions with no outer waters, ωB97M-V/def2-QZVPPD was 2.9 kJ/mol from the main method on average (4.2% of their free energies' mean size). In 189 reactions with no outer waters, ωB97M-V by Psi4 was 0.9 kJ/mol from the main method on average (1.3% of their free energies' mean size).", "runs": "The runs below include those on rival forms, whose warnings needn't apply to the forms that are used."}, "results": [{"model": "with 12 outer waters", "equation": "[Cu(C₆H₅O₇)(H₂O)₃]⁻ + e⁻ ⇌ [Cu(C₆H₅O₇)(H₂O)]²⁻ + 2 H₂O", "known_error": "Against 76 potentials that were measured, or follow from measured constants, ωB97M-V's values with 12 outer waters were 0.20 V off on average (34% of their mean size), with a mean error of +0.12. The other methods' average misses were: PBE0-D3(BJ) 0.19, r²SCAN-D4 0.31, CCSD(T) 0.08 (on 12). Between like-charged cases that differ only in the ion or the ligand, the 104 changes were off by 35% of their measured mean size, and 96% of the 83 of 0.2 V or more had the right sign. Within one oxidation state, the 46 changes were off by 14% of their measured mean size, and 100% of the 35 of 0.2 V or more had the right sign. The check of ωB97M-V, whose marks were 0.3 V, 50% and 85%, was passed. For the 4 with this case's charges, the mean error was +0.44. For the 12 with this ion, the mean error was −0.09, with a standard deviation of 0.09. Too few have this ligand to give an error for those.", "scatter": "Independent searches of one solute's outer waters scatter by about 6 kJ/mol, which here is a standard deviation of about 0.08 in the value.", "standard potential against the hydrogen electrode, in V": {"ωB97M-V": -0.32, "PBE0-D3(BJ)": -0.24, "r²SCAN-D4": -0.51}, "agreement": "The 3 methods agree in sign, and span 0.27, or 84% of ωB97M-V's value. They share the structures and the model of the water, whose errors aren't in that spread."}, {"model": "with no outer waters", "equation": "[Cu(C₆H₅O₇)(H₂O)₃]⁻ + e⁻ ⇌ [Cu(C₆H₅O₇)(H₂O)]²⁻ + 2 H₂O", "known_error": "Against 76 potentials that were measured, or follow from measured constants, ωB97M-V's values with no outer waters were 0.47 V off on average (83% of their mean size), with a mean error of +0.43. The other methods' average misses were: PBE0-D3(BJ) 0.36, r²SCAN-D4 0.27, LC-ωPBE-D3(BJ) 0.44, CCSD(T) 0.29 (on 12). Between like-charged cases that differ only in the ion or the ligand, the 104 changes were off by 29% of their measured mean size, and 99% of the 83 of 0.2 V or more had the right sign. Within one oxidation state, the 46 changes were off by 18% of their measured mean size, and 100% of the 35 of 0.2 V or more had the right sign. The check of ωB97M-V, whose marks were 0.3 V, 50% and 85%, was missed. For the 4 with this case's charges, the mean error was +0.18. For the 12 with this ion, the mean error was +0.38, with a standard deviation of 0.18. Too few have this ligand to give an error for those.", "standard potential against the hydrogen electrode, in V": {"ωB97M-V": 0.1, "PBE0-D3(BJ)": -0.12, "r²SCAN-D4": -0.36, "LC-ωPBE-D3(BJ)": 0.14}, "agreement": "The 4 methods differ in sign, and span 0.50, or 500% of ωB97M-V's value. They share the structures and the model of the water, whose errors aren't in that spread.", "in_another_continuum": {"ωB97M-V in C-PCM": 0.04}}], "free_energy's_parts_kJ_per_mol, with H₂ as the reductant": {"ωB97M-V energy in a vacuum": 1659.6, "ωB97M-V SMD solvation": -475.6, "the protons' cited hydration": -1112.5, "B3LYP-D4 nuclear motion, with spin and symmetry": -81.3, "total with no outer waters": -9.8, "ωB97M-V change to the model with outer waters": 40.5, "total with 12 outer waters": 30.8}, "species": [{"species": "[Cu(C₆H₅O₇)(H₂O)₃]⁻", "spin": "doublet", "spins_tried": ["doublet"], "ωB97M-V_⟨S²⟩": 0.752, "coordination_number": 6, "shape": "octahedral", "opposite_each_other": ["H₂O and alcohol OH of C₆H₅O₇", "H₂O and carboxyl O (like atom 2) of C₆H₅O₇", "H₂O and carboxyl O (like atom 4) of C₆H₅O₇"], "bonds_to_the_centre": [{"donor": "carboxyl O (like atom 4) of C₆H₅O₇", "B3LYP-D4_lengths_Å": [1.968], "ωB97M-V_bond_orders": [0.23]}, {"donor": "carboxyl O (like atom 2) of C₆H₅O₇", "B3LYP-D4_lengths_Å": [1.97], "ωB97M-V_bond_orders": [0.23]}, {"donor": "alcohol OH of C₆H₅O₇", "B3LYP-D4_lengths_Å": [2.29], "ωB97M-V_bond_orders": [0.06]}, {"donor": "H₂O", "B3LYP-D4_lengths_Å": [2.055, 2.056, 2.377], "ωB97M-V_bond_orders": [0.15, 0.15, 0.06]}], "ωB97M-V_charges_e": {"Cu": 1.42, "C₆H₅O₇": -2.64, "H₂O, on average": 0.07}, "ωB97M-V_spin_on_the_centre": 0.77, "the_ligands'_movable_protons_are_on": {"alcohol O, bound to the centre": 1}, "most_positive_proton": {"on": "O", "ωB97M-V_charge_e": 0.437, "B3LYP-D4_bond_length_Å": 0.972}, "ωB97M-V_levels_eV": {"highest filled": -9.556, "lowest empty": -0.36}, "ωB97M-V_dipole_D": 21.85, "ωB97M-V_SMD_solvation_energy_kJ_per_mol": -449.0, "B3LYP-D4_zero_point_energy_kJ_per_mol": 501.4, "symmetry_number": 0.5, "searched": {"relaxations by the learned potential": 1848, "constitutions ranked by DFT": 192, "forms that DFT began to relax": 44}, "other_forms": [{"form": "[Cu(C₆H₅O₇)(H₂O)₂]⁻", "spin": "doublet", "shape": "square pyramidal", "donors": {"alcohol OH of C₆H₅O₇": 1, "carboxyl O (like atom 4) of C₆H₅O₇": 1, "carboxyl O (like atom 2) of C₆H₅O₇": 1, "H₂O": 2}, "the_ligands'_movable_protons_are_on": {"alcohol O, bound to the centre": 1}, "free_energy_above_it_with_no_outer_waters_kJ_per_mol": {"ωB97M-V": -0.7, "PBE0-D3(BJ)": -4.8, "r²SCAN-D4": -2.4, "LC-ωPBE-D3(BJ)": -7.4}}, {"form": "[Cu(C₆H₅O₇)(H₂O)₄]⁻", "spin": "doublet", "shape": "octahedral", "donors": {"alcohol OH of C₆H₅O₇": 1, "carboxyl O (like atom 2) of C₆H₅O₇": 1, "H₂O": 4}, "the_ligands'_movable_protons_are_on": {"alcohol O, bound to the centre": 1}, "free_energy_above_it_with_no_outer_waters_kJ_per_mol": {"ωB97M-V": 21.6, "PBE0-D3(BJ)": 18.1, "r²SCAN-D4": 17.1, "LC-ωPBE-D3(BJ)": 26.1}}], "B3LYP-D4_harmonic_wavenumbers_cm⁻¹": "55i 42 52 56 57 72 75 89 94 113 148 155 163 169 177 185 201 213 226 248 293 307 315 321 355 357 360 379 404 440 489 513 517 545 579 616 625 676 679 730 747 825 849 881 895 914 944 957 1075 1086 1173 1200 1277 1303 1317 1370 1393 1397 1410 1421 1443 1580 1580 1590 1593 1595 1637 3054 3057 3118 3146 3197 3737 3741 3763 3810 3814 3840", "B3LYP-D4_atoms_Å": "Cu 0.000 0.000 0.000; O -0.946 0.110 -2.083; C -1.283 -1.265 -2.292; C -0.016 -2.009 -2.733; C 1.220 -2.006 -1.831; O 1.293 -1.255 -0.791; O 2.165 -2.746 -2.167; C -2.358 -1.353 -3.387; C -3.630 -0.555 -3.068; O -4.716 -0.940 -3.565; O -3.498 0.480 -2.336; C -1.812 -1.897 -0.967; O -1.411 -1.369 0.132; O -2.563 -2.882 -1.016; H -0.266 -3.060 -2.939; H 0.311 -1.576 -3.694; H -2.616 -2.398 -3.595; H -1.932 -0.930 -4.312; O 1.418 1.481 -0.139; O -1.259 1.377 0.863; O 0.810 -0.491 2.180; H -1.834 0.564 -2.061; H 1.070 2.351 -0.401; H 2.085 1.257 -0.809; H -1.209 2.261 0.463; H -2.185 1.101 0.755; H 0.136 -0.983 2.675; H 1.549 -1.115 2.100", "forms_compared_with_outer_waters": {"about": "Each is from its own search, and as DFT left it. Their free energies are by ωB97M-V and the learned potential's vibrations, and are unsure by about 10 kJ/mol. ", "forms": [{"form": "[Cu(C₆H₅O₇)(H₂O)₃]⁻", "spin": "doublet", "shape": "octahedral", "donors": {"alcohol OH of C₆H₅O₇": 1, "carboxyl O (like atom 4) of C₆H₅O₇": 1, "carboxyl O (like atom 2) of C₆H₅O₇": 1, "H₂O": 3}, "the_ligands'_movable_protons_are_on": {"alcohol O, bound to the centre": 1}, "free_energy_kJ_per_mol": 0}, {"form": "[Cu(C₆H₅O₇)(H₂O)₃]⁻", "spin": "doublet", "shape": "square pyramidal", "the_ligands'_movable_protons_are_on": {"alcohol O, bound to the centre": 1}, "free_energy_kJ_per_mol": 36}]}, "its_clusters_with_outer_waters": [{"hydrogen_bonds_given_to_the_outer_waters": 6, "hydrogen_bonds_taken_from_them": 10, "ωB97M-V_charge_on_them_e": -0.25, "B3LYP-D4_bonds_to_the_centre_Å": {"carboxyl O (like atom 2) of C₆H₅O₇": [1.978], "carboxyl O (like atom 4) of C₆H₅O₇": [1.999], "alcohol OH of C₆H₅O₇": [2.349], "H₂O": [2.013, 2.022, 2.399]}, "ωB97M-V_chemical_potential_less_that_with_no_outer_waters_kJ_per_mol": -43.6}], "the_first_cluster's_B3LYP-D4_atoms_Å": "Cu 0.000 0.000 0.000; O -1.115 -0.264 -2.051; C -1.463 -1.651 -2.015; C -0.229 -2.469 -2.415; C 1.082 -2.287 -1.653; O 1.236 -1.368 -0.774; O 2.015 -3.064 -1.947; C -2.608 -1.911 -3.009; C -3.848 -1.068 -2.725; O -4.989 -1.577 -2.900; O -3.667 0.128 -2.339; C -1.893 -2.037 -0.568; O -1.328 -1.413 0.391; O -2.746 -2.924 -0.383; H -0.480 -3.539 -2.380; H 0.000 -2.240 -3.468; H -2.865 -2.974 -3.032; H -2.246 -1.632 -4.012; O 1.318 1.424 -0.570; O -1.270 1.315 0.844; O 1.036 -0.104 2.162; H -1.986 0.216 -2.113; H 1.033 2.319 -0.259; H 1.306 1.434 -1.562; H -1.029 2.255 0.719; H -2.238 1.180 0.618; H 0.397 -0.675 2.647; H 1.838 -0.652 1.999; O -4.422 -1.593 1.510; H -5.354 -1.761 1.233; H -3.880 -2.189 0.953; O 3.119 -1.625 1.193; H 3.922 -1.123 0.991; H 2.575 -1.586 0.369; O -3.823 0.834 0.329; H -4.039 -0.015 0.791; H -3.857 0.603 -0.625; O 1.030 0.997 -3.229; H 0.214 0.494 -3.007; H 0.736 1.723 -3.799; O -7.017 -1.972 0.646; H -7.069 -1.368 -0.138; H -7.675 -1.633 1.272; O -1.020 -1.738 3.085; H -1.317 -1.719 2.146; H -1.714 -1.272 3.577; O 1.421 2.484 2.949; H 1.282 1.529 2.725; H 0.947 2.620 3.783; O -7.019 -0.376 -1.577; H -6.267 -0.755 -2.104; H -6.723 0.514 -1.332; O -5.362 -4.172 -3.578; H -6.286 -4.360 -3.356; H -5.231 -3.216 -3.344; O 1.732 -4.991 -3.878; H 1.834 -4.294 -3.184; H 2.627 -5.334 -4.015; O -3.570 -5.260 -1.707; H -4.218 -4.938 -2.373; H -3.245 -4.439 -1.283; O 0.308 3.566 0.735; H 0.412 4.522 0.624; H 0.722 3.326 1.606"}, {"species": "[Cu(C₆H₅O₇)(H₂O)]²⁻", "spin": "singlet", "coordination_number": 4, "shape": "irregular, and nearest to tetrahedral", "bonds_to_the_centre": [{"donor": "carboxyl O (like atom 2) of C₆H₅O₇", "B3LYP-D4_lengths_Å": [2.052], "ωB97M-V_bond_orders": [0.14]}, {"donor": "carboxyl O (like atom 4) of C₆H₅O₇", "B3LYP-D4_lengths_Å": [2.189], "ωB97M-V_bond_orders": [0.09]}, {"donor": "alcohol OH of C₆H₅O₇", "B3LYP-D4_lengths_Å": [2.269], "ωB97M-V_bond_orders": [0.06]}, {"donor": "H₂O", "B3LYP-D4_lengths_Å": [2.016], "ωB97M-V_bond_orders": [0.16]}], "ωB97M-V_charges_e": {"Cu": 0.73, "C₆H₅O₇": -2.82, "H₂O": 0.09}, "the_ligands'_movable_protons_are_on": {"alcohol O, bound to the centre": 1}, "most_positive_proton": {"on": "O", "ωB97M-V_charge_e": 0.436, "B3LYP-D4_bond_length_Å": 0.971}, "ωB97M-V_levels_eV": {"highest filled": -7.965, "lowest empty": 0.705}, "ωB97M-V_dipole_D": 17.41, "ωB97M-V_SMD_solvation_energy_kJ_per_mol": -863.0, "B3LYP-D4_zero_point_energy_kJ_per_mol": 369.5, "symmetry_number": 0.5, "searched": {"relaxations by the learned potential": 924, "constitutions ranked by DFT": 87, "forms that DFT began to relax": 15}, "other_forms": [{"form": "[Cu(C₆H₅O₇)(H₂O)₂]²⁻", "spin": "singlet", "shape": "tetrahedral", "donors": {"alcohol OH of C₆H₅O₇": 1, "carboxyl O (like atom 2) of C₆H₅O₇": 1, "H₂O": 2}, "the_ligands'_movable_protons_are_on": {"alcohol O, bound to the centre": 1}, "free_energy_above_it_with_no_outer_waters_kJ_per_mol": {"ωB97M-V": 10.1, "PBE0-D3(BJ)": 7.6, "r²SCAN-D4": 6.9, "LC-ωPBE-D3(BJ)": 12.5}}, {"form": "[Cu(C₆H₅O₇)(H₂O)]²⁻", "spin": "singlet", "shape": "T-shaped", "donors": {"alcohol OH of C₆H₅O₇": 1, "carboxyl O (like atom 2) of C₆H₅O₇": 1, "H₂O": 1}, "the_ligands'_movable_protons_are_on": {"alcohol O, bound to the centre": 1}, "free_energy_above_it_with_no_outer_waters_kJ_per_mol": {"ωB97M-V": 7.6, "PBE0-D3(BJ)": 5.8, "r²SCAN-D4": 3.0, "LC-ωPBE-D3(BJ)": 8.2}}], "B3LYP-D4_harmonic_wavenumbers_cm⁻¹": "31 42 50 54 60 72 89 104 110 127 173 205 238 265 299 311 346 375 398 423 430 522 548 573 574 616 677 718 744 825 838 851 892 908 946 954 1075 1079 1168 1198 1277 1299 1314 1379 1397 1404 1424 1434 1444 1558 1585 1586 1600 3048 3052 3113 3145 3238 3755 3824", "B3LYP-D4_atoms_Å": "Cu 0.000 0.000 0.000; O -1.822 -1.348 -0.109; C -1.563 -2.107 -1.294; C -2.068 -1.310 -2.504; C -1.468 0.073 -2.803; O -0.672 0.627 -1.986; O -1.837 0.603 -3.885; C -2.332 -3.441 -1.202; C -1.993 -4.281 0.036; O -2.051 -5.532 -0.056; O -1.702 -3.651 1.104; C -0.033 -2.398 -1.446; O 0.772 -1.774 -0.685; O 0.316 -3.226 -2.315; H -3.153 -1.160 -2.379; H -1.948 -1.923 -3.410; H -3.409 -3.206 -1.146; H -2.176 -4.037 -2.109; O 0.172 1.536 1.295; H 0.214 2.407 0.868; H 0.953 1.498 1.871; H -1.770 -2.024 0.620", "forms_compared_with_outer_waters": {"about": "Each is from its own search, and as DFT left it. Their free energies are by ωB97M-V and the learned potential's vibrations, and are unsure by about 10 kJ/mol. ", "forms": [{"form": "[Cu(C₆H₅O₇)(H₂O)]²⁻", "spin": "singlet", "shape": "tetrahedral", "donors": {"alcohol OH of C₆H₅O₇": 1, "carboxyl O (like atom 4) of C₆H₅O₇": 1, "carboxyl O (like atom 2) of C₆H₅O₇": 1, "H₂O": 1}, "the_ligands'_movable_protons_are_on": {"alcohol O, bound to the centre": 1}, "free_energy_kJ_per_mol": 0}, {"form": "[Cu(C₆H₅O₇)(H₂O)₂]²⁻", "spin": "singlet", "shape": "tetrahedral", "donors": {"alcohol OH of C₆H₅O₇": 1, "carboxyl O (like atom 2) of C₆H₅O₇": 1, "H₂O": 2}, "the_ligands'_movable_protons_are_on": {"alcohol O, bound to the centre": 1}, "free_energy_kJ_per_mol": 4}]}, "its_clusters_with_outer_waters": [{"hydrogen_bonds_given_to_the_outer_waters": 1, "hydrogen_bonds_taken_from_them": 9, "ωB97M-V_charge_on_them_e": -0.57, "B3LYP-D4_bonds_to_the_centre_Å": {"carboxyl O (like atom 2) of C₆H₅O₇": [2.102], "carboxyl O (like atom 4) of C₆H₅O₇": [2.206], "alcohol OH of C₆H₅O₇": [2.245], "H₂O": [1.99]}, "ωB97M-V_chemical_potential_less_that_with_no_outer_waters_kJ_per_mol": -28.2}], "the_first_cluster's_B3LYP-D4_atoms_Å": "Cu 0.000 0.000 0.000; O -1.836 -1.051 -0.753; C -1.341 -2.003 -1.702; C -1.217 -1.304 -3.061; C -0.350 -0.047 -3.146; O 0.363 0.303 -2.155; O -0.388 0.577 -4.238; C -2.345 -3.166 -1.815; C -2.635 -3.871 -0.492; O -2.859 -5.112 -0.508; O -2.665 -3.154 0.554; C 0.050 -2.542 -1.248; O 0.603 -1.999 -0.245; O 0.550 -3.485 -1.907; H -2.226 -1.031 -3.405; H -0.822 -2.021 -3.797; H -3.303 -2.749 -2.168; H -2.009 -3.889 -2.563; O 0.107 1.522 1.278; H 0.366 2.360 0.798; H 0.770 1.396 1.974; H -2.216 -1.598 -0.016; O -3.507 -6.425 1.793; H -3.288 -5.977 0.937; H -3.436 -5.686 2.437; O 1.897 2.513 -2.317; H 1.394 1.654 -2.265; H 1.412 2.979 -3.031; O -1.637 -8.369 2.254; H -2.323 -7.671 2.101; H -2.141 -9.166 2.471; O -3.225 1.305 -1.454; H -2.588 2.046 -1.529; H -2.695 0.512 -1.235; O -0.123 3.305 -4.149; H -0.197 2.321 -4.232; H -0.700 3.512 -3.383; O -2.360 -6.645 -2.687; H -2.554 -6.083 -1.891; H -2.108 -7.508 -2.327; O -1.614 3.614 -1.766; H -2.171 4.395 -1.629; H -0.858 3.716 -1.139; O -3.107 -3.976 3.103; H -2.964 -3.659 2.173; H -3.912 -3.525 3.400; O 3.290 -1.414 -0.246; H 2.325 -1.622 -0.238; H 3.368 -0.643 -0.828; O 0.669 3.627 -0.228; H 1.236 3.276 -0.975; H 1.106 4.424 0.107; O -0.161 -5.334 -3.860; H -0.923 -5.818 -3.470; H 0.042 -4.636 -3.199; O 3.293 -3.861 -1.737; H 3.523 -3.042 -1.253; H 2.311 -3.798 -1.796"}], "run_times": ["a search by a learned potential (OrbMol-v2, with a cheap continuum), with single points by B3LYP-D4 in C-PCM water in PySCF, 2 runs (25 to 34 atoms): 606 to 1,379 s each on 16 vCPUs (AMD EPYC).", "relaxation of the likeliest forms by B3LYP-D4 in C-PCM water, in PySCF, 10 runs (25 to 34 atoms): 442 to 2,992 s each on 16 vCPUs (AMD EPYC, Intel Xeon).", "a search by a learned potential (OrbMol-v2, with a cheap continuum), with single points and forces by B3LYP-D4 in C-PCM water in PySCF, 4 runs (25 to 34 atoms): 731 to 1,858 s each on 16 vCPUs (AMD EPYC, Intel Xeon).", "a search by a learned potential (OrbMol-v2, with a cheap continuum and a closed-shell stand-in for the centre), with single points by B3LYP-D4 in C-PCM water in PySCF (31 atoms): 2,099 s on 16 vCPUs (AMD EPYC).", "a search by a learned potential (OrbMol-v2, with a cheap continuum and a closed-shell stand-in for the centre), with single points and forces by B3LYP-D4 in C-PCM water in PySCF, 2 runs (31 to 34 atoms): 1,527 to 1,913 s each on 16 vCPUs (Intel Xeon).", "a search by a learned potential (OrbMol-v2, with a cheap continuum), with single points by B3LYP-D4 in C-PCM water in PySCF (3 atoms): 18 s on 8 vCPUs (AMD EPYC).", "relaxation of the likeliest forms by B3LYP-D4 in C-PCM water, in PySCF (3 atoms): 17 s on 4 vCPUs (AMD EPYC).", "vibrations by B3LYP-D4 in C-PCM water, in PySCF, 2 runs (2 to 3 atoms): 5 to 7 s each on 4 vCPUs (AMD EPYC).", "def2-TZVPD single points in PySCF, in four functionals in SMD water, and in ωB97M-V also in C-PCM and a vacuum, 3 runs (2 to 19 atoms): 5 to 1,188 s each on 4 vCPUs (AMD EPYC).", "def2-TZVPD single points in PySCF, in four functionals in SMD water, and in ωB97M-V also in C-PCM and a vacuum, 26 runs (22 to 31 atoms): 589 to 2,683 s each on 8 vCPUs (AMD EPYC, Intel Xeon).", "def2-TZVPD single points in PySCF, in four functionals in SMD water, and in ωB97M-V also in C-PCM and a vacuum, 2 runs (34 atoms): 1,139 to 1,613 s each on 16 vCPUs (Intel Xeon).", "vibrations by B3LYP-D4 in C-PCM water, in PySCF, 3 runs (28 to 31 atoms): 1,031 to 1,824 s each on 32 vCPUs (Intel Xeon).", "vibrations by B3LYP-D4 in C-PCM water, in PySCF, 4 runs (22 to 25 atoms): 754 to 1,666 s each on 16 vCPUs (AMD EPYC, Intel Xeon).", "a search of outer waters by a learned potential (OrbMol-v2, with a cheap continuum), 4 runs (58 to 67 atoms): 812 to 1,749 s each on 32 vCPUs (AMD EPYC, Intel Xeon).", "relaxation with outer waters by B3LYP-D4 in C-PCM water, in PySCF, 6 runs (58 to 67 atoms): 1,029 to 3,509 s each on 32 vCPUs (AMD EPYC, Intel Xeon).", "a search of outer waters by a learned potential (OrbMol-v2, with a cheap continuum), with a closed-shell stand-in for the centre, 2 runs (64 to 67 atoms): 1,994 to 2,273 s each on 32 vCPUs (AMD EPYC).", "def2-TZVPD single points in PySCF, in three functionals in SMD water, 2 runs (64 to 67 atoms): 1,772 to 1,854 s each on 60 vCPUs (AMD EPYC, Intel Xeon).", "vibrations with outer waters by B3LYP-D4 in C-PCM water, in PySCF, 9 runs (58 to 64 atoms): 2,051 to 5,040 s each on 32 vCPUs (AMD EPYC, Intel Xeon).", "def2-TZVPD single points in PySCF, in three functionals in SMD water, 2 runs (58 to 61 atoms): 1,191 to 1,225 s each on 32 vCPUs (AMD EPYC).", "relaxation by B3LYP-D4 in C-PCM water, in PySCF (2 atoms): 17 s on 4 vCPUs (AMD EPYC)."]}